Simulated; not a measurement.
{"formula": "PtCr2Te6", "space_group": "P-31m", "property": "altermagnetism and spin splitting", "method": {"name": "r²SCAN+rVV10", "program": "dft", "known_error": "Its classing of a given order agreed with a second analysis for all 137 antiferromagnets in our tests, so it is as sure as the calculated order and structure."}, "notes": ["These values belong to the calculated collinear order, which may well not be the real one, and another order would have others.", "The values leave out spin–orbit coupling.", "The remaining notes are on the crystal's structure and ground state.", "r²SCAN+rVV10 can give a metal moments that are too large, or that the real one lacks, and can choose the wrong order."], "values": {"is_altermagnet": false, "largest_spin_moment_within_a_sphere_μB": 3.07}, "structure": {"cell": {"a": 6.813, "c": 5.835}, "sites": [["Pt", "1a", 0, 0, 0], ["Cr", "2c", "1/3", "2/3", 0], ["Te", "6k", 0.3324, 0, 0.2516]], "relaxed_in": "r²SCAN+rVV10", "starting_structure": "a calculated one from the Alexandria database"}, "ground_state": {"method": "r²SCAN+rVV10", "program": "dft", "energy_above_hull_meV_per_atom": 26, "magnetic_order": "antiferromagnetic"}, "notes_on_the_results": {"notes": ["In the calculated order, spins are parallel out to 3.93 Å, and opposed in all of the Cr–Cr pairs at 5.84 Å and in none at 6.81 Å. The real crystal's pattern can be another.", "It isn't an altermagnet, since a translation takes one spin's atoms to the other's, which makes the two spins' bands the same at every k-point. None of the orders that were searched is one."]}}